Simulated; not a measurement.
{"step": "Ru(acac)2(CO)2* → Ru(CH3C(O)CHC(CH2)O)(acac)(CO)2* + H*", "abbreviations": {"acac": "acetylacetonate, C5H7O2"}, "face": "Ru(10-15)", "about": "Part of a network of reactions for the thermal atomic layer deposition of Ru on itself. The slab was cut from the crystal at rev-vdW-DF2's lattice (a = 2.711, c = 4.276 Å), and is 7.2 Å thick, with its lowest 50% of atoms held. It has narrow (0001) terraces, between steps of both close-packed sorts. In rev-vdW-DF2's tests of this slab with Cl, CO and an adatom, a finer k-mesh than the energies' moved an energy of adsorption by up to 0.01 eV (0.6%), a wider cell (where the site was the same) by 0.01 eV (0.6%), and more held layers by 0.13 eV (7.0%), where the percentages are of those energies' mean size.", "method": "Plane-wave PAW DFT in our DFT code. rev-vdW-DF2 made the structures and vibrations, from starts that learned potentials proposed, and r²SCAN+rVV10, optB88-vdW and RPBE are single points on those structures. optB88-vdW is close kin to rev-vdW-DF2, so their agreement shows little, and RPBE has no dispersion, so it binds large fragments too weakly. A star marks what is adsorbed. Each fragment is alone in its cell on a clean face, where a film that grows is crowded and rough. Energies are electronic, with no zero-point energy unless they say so. The slab is Ru100, with its lowest 50 atoms held, in a cell of 1.69 nm² by 27.5 Å, with a dipole correction. Its k-mesh is 2×2 shifted for structures and 2×2 shifted for energies, which are extrapolated from a Gaussian smearing of 0.2 eV. Each energy had a search for lower electronic states. rev-vdW-DF2's also tested for a magnet, and the other methods have spin only where it found one. Wavenumbers are with the slab held still, so by the reduced mass the stretch of a bond to one of its atoms is too low, by up to about half where that atom is much the lighter. Reactants and products are each at their lowest found, and apart, from runs that aren't among those timed here. For a metal complex that any cycle doses, a whole silane, H2, O2, O3 and N2O, that is only among the forms in which it lands from the gas. Free molecules and solids were relaxed in rev-vdW-DF2 too, in cells and meshes of their own, and each method has one cutoff for them and the slab. Atoms count as bonded within 1.22 times the sum of their covalent radii plus 0.1 Å, and hollows of different stacking aren't told apart.", "search": "The learned potential PET-MAD began 18 scans and 40 guesses with the bonds half made, and refined the lowest, which it also tried at 24 other places. Another learned potential climbed from 32 copies of the lowest tops. A second search began from a low pose of Ru(acac)2(CO)2* that DFT had relaxed, and DFT also tried pulling that apart. DFT tried 4 of the lowest paths, and a lower one may exist. Moves between sites and conformers are taken to be faster than the step. One calculator jumped between all these structures, which is the likely cause of any warning on its trajectory's energy.", "known_errors": ["Against 15 barriers of small molecules on Ru, Rh, Ir and NiAl, derived from measurements (three are those of functionals that match molecular beams, one of them RPBE), the mean absolute error was 0.41 eV (46% of the mean size) in rev-vdW-DF2, 0.50 (55%) in r²SCAN+rVV10, 0.35 (39%) in optB88-vdW and 0.16 (18%) in RPBE. On average rev-vdW-DF2 put the 7 from the gas 0.56 eV (77%) too low, the 5 splittings on the surface 0.29 eV (31%) too low and the 3 recombinations 0.28 eV (22%) too high. In rev-vdW-DF2, 29 differences between them of over 0.2 eV (0.87 on average) were 58% off, and 86% had the right sign. So rev-vdW-DF2 missed our pass mark (0.2 eV and 25%, with differences under 50% off and 85% right in sign). RPBE met it. Trends between faces are barely tested. No measured case had a halogen, a precursor or a large ligand, or was on Mo or a silicide.", "In all 26 whole reactions that were checked against tabulated enthalpies (of metal halides, carbonyls and RuO₄), all four methods put the way from the gaseous precursor to the film too far uphill, by a mean 1.6 to 1.9 eV a molecule (47% to 57% of the mean size). Their spread doesn't show this error, and how it's shared among the steps is unknown.", "A random 162 steps were searched again on PET-MAD alone, about three times as hard and from another seed. In rev-vdW-DF2 its top was over 0.1 eV lower (about 14% of a typical barrier) in 24, and that much higher in 11. Only 10 of the lower ones were converged saddles that lead to the products, and those were at most 0.5 eV lower.", "As a test of the program alone, VASP made r²SCAN+rVV10 single points on the same structures for 1099 steps of smaller fragments without spin. Its barriers differed from our DFT code's by a mean 0.004 eV (0.6% of their mean size), and by at most 0.03."], "outcome": "The top is a saddle that was converged on DFT's forces, with a negative curvature along its mode. DFT relaxations from its two sides gave the structures before and after it. Those could stop at 0.05 eV/Å, so either may be a shelf and no true minimum.", "top_above_the_reactants_eV": {"rev-vdW-DF2": 0.51, "r²SCAN+rVV10": 0.34, "optB88-vdW": 0.56, "RPBE": 1.11, "range": "0.77 eV, 122% of their mean size (0.22 eV without RPBE)"}, "top_above_the_free_molecule_eV": {"rev-vdW-DF2": -3.11, "r²SCAN+rVV10": -3.93, "optB88-vdW": -2.97, "RPBE": 0.76, "range": "4.69 eV, 174% of their mean size (0.96 eV without RPBE)", "signs": "differ, but only by RPBE's"}, "reaction_energy_eV": {"rev-vdW-DF2": -1.94, "r²SCAN+rVV10": -2.27, "optB88-vdW": -1.73, "RPBE": -0.82, "range": "1.45 eV, 86% of their mean size (0.54 eV without RPBE)", "signs": "agree"}, "rates": {"about": "By transition-state theory, at kT/h over the highest in free energy of the top and the two sides, with no tunnelling, diffusion or count of equivalent paths. Where two fragments meet, a constant is per site, and is to be multiplied by both coverages. The adsorbate's atoms vibrate harmonically on a rigid slab, with imaginary modes and those under 50 cm⁻¹ raised to that, which understates the entropy of what is loosely bound.", "°C": [200, 300, 400], "forward": {"rev-vdW-DF2_zero_point_change_to_the_top_eV": -0.19, "rev-vdW-DF2_prefactor_over_the_top_at_300_°C_per_s": "1.0e+12", "log10_rate_constant_per_s": {"rev-vdW-DF2": [8.6, 9.2, 9.7], "r²SCAN+rVV10": [10.3, 10.7, 10.9], "optB88-vdW": [8.1, 8.8, 9.3], "RPBE": [2.2, 3.9, 5.2], "range": [8.1, 6.8, 5.7], "range_without_RPBE": [2.2, 1.9, 1.6]}}, "backward": {"rev-vdW-DF2_zero_point_change_to_the_top_eV": 0.07, "rev-vdW-DF2_prefactor_over_the_top_at_300_°C_per_s": "3.8e+12", "log10_rate_constant_per_s": {"rev-vdW-DF2": [-14.2, -9.5, -6.3], "r²SCAN+rVV10": [-16.0, -11.0, -7.5], "optB88-vdW": [-12.5, -8.1, -5.1], "RPBE": [-8.7, -5.0, -2.4], "range": [7.3, 6.0, 5.1], "range_without_RPBE": [3.5, 2.9, 2.4]}}, "from_the_gas": {"about": "Of an ideal gas that is trapped at every collision, and then either leaves or takes this step, on 15 sites a nm².", "collisions_per_site_and_s_at_10_Pa": [4300.0, 3900.0, 3600.0], "log10_chance_per_collision": {"rev-vdW-DF2": [0.0, 0.0, 0.0], "r²SCAN+rVV10": [0.0, 0.0, 0.0], "optB88-vdW": [0.0, 0.0, 0.0], "RPBE": [-15.3, -14.3, -13.5], "range": [15.3, 14.3, 13.5], "range_without_RPBE": [0.0, 0.0, 0.0]}}}, "in_rev-vdW-DF2": {"apart": {"Ru(acac)2(CO)2*": "Ru to 2 Ru; C to 1 Ru (×3); O to 1 Ru (×3); C to 3 Ru", "Ru(CH3C(O)CHC(CH2)O)(acac)(CO)2*": "Ru to 4 Ru; C to 1 Ru (×5); O to 1 Ru (×5); C to 2 Ru (×2); H to 1 Ru", "H*": "H to 2 Ru"}, "along_the_path": {"before": {"eV_against_the_top_on_the_structures_mesh": -0.25, "parting_C11–H14_Å": 1.1, "bonded": "Ru to 1 Ru; C to 1 Ru (×5); O to 1 Ru (×4); C to 2 Ru"}, "top": {"eV_against_the_top_on_the_structures_mesh": 0.0, "parting_C11–H14_Å": 1.43, "bonded": "Ru to 1 Ru; C to 1 Ru (×6); O to 1 Ru (×4); H to 1 Ru; C to 2 Ru"}, "after": {"eV_against_the_top_on_the_structures_mesh": -0.54, "parting_C11–H14_Å": 2.29, "bonded": "Ru to 1 Ru; C to 2 Ru (×2); O to 1 Ru (×4); C to 1 Ru (×4); H to 3 Ru"}}, "at_the_top": {"bonds_to_the_slab_Å": {"Ru1–Ru(s)": [3.09], "C6–Ru(s)": [2.47], "O7–Ru(s)": [2.11], "C8–Ru(s)": [2.18], "C10–Ru(s)": [2.5], "C11–Ru(s)": [2.31], "H14–Ru(s)": [1.72], "O15–Ru(s)": [2.06], "C22–Ru(s)": [2.21], "C24–Ru(s)": [2.14], "O29–Ru(s)": [2.11], "C30–Ru(s)": [2.01, 2.5], "O31–Ru(s)": [2.1]}, "own_bonds_Å": {"C2–C6": 1.5, "Ru1–O7": 2.23, "C6–O7": 1.35, "C6–C8": 1.43, "C8–C10": 1.45, "C10–C11": 1.46, "Ru1–O15": 2.26, "C10–O15": 1.35, "C16–C20": 1.51, "Ru1–O21": 2.31, "C20–O21": 1.26, "C20–C22": 1.46, "C22–C24": 1.49, "C24–C25": 1.51, "Ru1–O29": 2.12, "C24–O29": 1.36, "Ru1–C30": 1.95, "C30–O31": 1.26, "Ru1–C32": 1.82, "C32–O33": 1.16}, "bader_charge_e": -1.53, "bader_charges_e": {"Ru1": 1.13, "C2": 0.04, "C6": 0.51, "O7": -1.05, "C8": -0.12, "C10": 0.56, "C11": -0.12, "O15": -1.08, "C16": -0.0, "C20": 0.84, "O21": -1.11, "C22": -0.18, "C24": 0.45, "C25": 0.03, "O29": -1.02, "C30": 0.48, "O31": -1.08, "C32": 0.96, "O33": -1.1}, "work_function_eV": {"clean": 4.87, "with_it": 4.49}, "d_band_centre_of_the_bonded_atoms_when_clean_eV": -1.42, "largest_move_of_a_slab_atom_Å": 0.13, "wavenumbers_cm-1": "847i 54 64 69 81 86 91 99 112 130 138 143 159 165 179 188 191 198 212 217 226 252 268 273 305 321 338 352 361 381 391 401 418 440 450 473 489 493 500 522 527 531 544 597 607 654 659 667 765 794 841 845 864 879 898 954 977 983 993 999 1001 1059 1072 1110 1113 1168 1217 1224 1259 1277 1319 1329 1342 1349 1355 1368 1406 1408 1415 1417 1420 1425 1438 1507 1663 1962 2894 2899 2920 2933 2982 2984 2995 3000 3021 3034 3035 3040 3044", "structure_Å": "Ru1 0.00 0.00 2.06; C2 -2.58 -3.56 2.79; H3 -2.50 -3.28 3.86; H4 -3.56 -3.20 2.43; H5 -2.55 -4.65 2.69; C6 -1.46 -2.91 2.02; O7 -1.57 -1.56 1.90; C8 -0.22 -3.58 1.86; H9 -0.09 -4.52 2.41; C10 0.99 -2.99 1.31; C11 2.25 -3.72 1.38; H12 2.24 -4.58 2.06; H13 3.10 -3.04 1.57; H14 2.94 -4.35 0.30; O15 1.03 -1.69 0.96; C16 4.03 -1.47 3.66; H17 4.95 -1.52 3.06; H18 3.64 -2.47 3.86; H19 4.29 -1.01 4.63; C20 2.98 -0.60 3.00; O21 1.78 -0.86 3.25; C22 3.45 0.52 2.19; H23 4.51 0.74 2.40; C24 2.63 1.76 2.12; C25 2.99 2.87 3.08; H26 2.77 2.56 4.11; H27 4.06 3.12 3.00; H28 2.40 3.78 2.86; O29 1.30 1.66 1.82; C30 -1.48 0.88 1.15; O31 -2.59 1.24 1.62; C32 -0.65 0.80 3.55; O33 -1.05 1.29 4.53; Ru(s) -0.99 0.66 -0.79; Ru(s) -0.99 -4.02 -0.13; Ru(s) -2.23 -1.66 -0.10; Ru(s) 1.63 -4.16 -0.80; Ru(s) 0.32 -1.77 -0.97; Ru(s) 3.62 -0.06 0.07; Ru(s) 2.30 2.37 0.10; Ru(s) -3.60 0.79 -0.16"}}, "notes": ["Whatever has over nine atoms other than H is in a wider cell than the rest. Each energy is taken against its own cell's clean slab."], "run_times": ["a search for a fragment's poses with the learned potential PET-MAD (133 atoms): 3,093 s on 16 vCPUs (AMD EPYC).", "a search for a step's saddles with the learned potential PET-MAD, 2 runs (133 atoms): 2,098 to 4,206 s each on 16 vCPUs (AMD EPYC, Intel Xeon).", "rev-vdW-DF2 search for a saddle and its ends in our DFT code, with the learned potential PET-MAD choosing the steps, 4 runs (133 atoms): 1,242 to 7,461 s each on 16 vCPUs (AMD EPYC, Intel Xeon).", "rev-vdW-DF2 relaxation of a slab in our DFT code (100 atoms): 60 s on 16 vCPUs (AMD EPYC).", "rev-vdW-DF2 single point on a slab in our DFT code, with a search for lower electronic states, 3 runs (100 to 133 atoms): 54 to 1,923 s each on 16 vCPUs (AMD EPYC, Intel Xeon).", "r²SCAN+rVV10 single point on a slab in our DFT code, with a search for lower electronic states, 2 runs (100 to 133 atoms): 431 to 553 s each on 16 vCPUs (AMD EPYC, Intel Xeon).", "optB88-vdW single point on a slab in our DFT code, with a search for lower electronic states, 2 runs (100 to 133 atoms): 97 to 340 s each on 16 vCPUs (AMD EPYC, Intel Xeon).", "RPBE single point on a slab in our DFT code, with a search for lower electronic states, 2 runs (100 to 133 atoms): 89 to 215 s each on 16 vCPUs (Intel Xeon).", "searches for saddles and their ends with a learned potential, and not DFT (133 atoms): 37 s on one shared H100.", "rev-vdW-DF2 force constants of an adsorbate by finite differences in our DFT code, 6 runs (133 atoms): 1,246 to 5,688 s each on 16 vCPUs (AMD EPYC, Intel Xeon)."]}